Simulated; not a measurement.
{"series": "Wet etching by HF, with no further water molecules: Si–OSiH₃, with OH or CH₃ on the centre", "what_changes": "the number of CH₃ groups on the centre", "about": "These values are gathered from the members' own records, and the series may have further members that aren't given here. A pair of members is compared in the methods that have both. The methods disagree on it if two put it in opposite orders, each by more than any stated margin, and it's otherwise too close to tell if one is within that margin. Signs are counted likewise. A percentage is null where the mean size is within the margin. Agreement between methods doesn't show that they're right.", "quantities": [{"quantity": "the free-energy barrier at 25 °C, in kJ/mol, as the largest rise from the separate reactants, their complex or an intermediate", "methods_and_checks": ["Each cluster is a free molecule, whose name gives the bond that breaks after a dash, or as atoms 1 and 2 of its SMILES, and one step's rate isn't a film's etch rate. The functionals' values are def2-TZVPD single points by PySCF 2.15.1, in SMD water unless another continuum is named, on B3LYP-D4's structures, which a learned potential proposed, and with B3LYP-D4's vibrations. Any CCSD(T) is Psi4 1.11's DLPNO, with MP2's correction to the basis limit and ωB97M-V's solvation. The separate reactants are the cluster alone, and the etchant with its waters, each at 1 mol/L but for water, which is pure. Every method's barrier is along the path whose top is the lowest found by ωB97M-V, though it may start from a minimum beside that path, and every method's highest free energy is on that same path, which needn't be the lowest by the other methods. These calculations missed their check against measurements. ωB97M-V's barriers are 13 kJ/mol (17%) off on average for molecules in water, and order 49 of 53 clearly different pairs rightly, but its differences are about as far off as the measured ones are large. Against films' etch rates it's 27 kJ/mol (30%) off for Si, Ge and their compounds, and 44 (54%) too low for metals' oxides. It orders only 24 of 35 clear pairs of films rightly, and wrongly makes nitride faster than silica in dilute HF, and Ge slower than Si in H₂O₂."], "members": [{"member": "Si(OH)₃–OSiH₃", "note": "Associative.", "ωB97M-V": 96.0, "PBE0-D3(BJ)": 97.9, "r²SCAN-D4": 89.9, "LC-ωPBE-D3(BJ)": 97.9, "CCSD(T)": 107.4, "ωB97M-V in C-PCM": 101.2}, {"member": "Si(CH₃)(OH)₂–OSiH₃", "note": "Associative.", "ωB97M-V": 96.6, "PBE0-D3(BJ)": 99.0, "r²SCAN-D4": 91.8, "LC-ωPBE-D3(BJ)": 98.8, "CCSD(T)": 108.1, "ωB97M-V in C-PCM": 102.0}], "agreement": {"margin": 4.0, "all methods": {"on_each_member's_sign": {"agree": 2, "disagree": 0}, "on_each_pair's_order": {"agree": 0, "disagree": 0, "too_close_to_tell": 1}}, "PBE0-D3(BJ) against ωB97M-V": {"on_each_member's_sign": {"agree": 2, "disagree": 0}, "on_each_pair's_order": {"agree": 0, "disagree": 0, "too_close_to_tell": 1}, "mean_difference": 2.15, "mean_absolute_difference_as_percent_of_the_mean_size": 2.2, "mean_absolute_difference_in_changes_between_members_as_percent_of_their_mean_size": null}, "r²SCAN-D4 against ωB97M-V": {"on_each_member's_sign": {"agree": 2, "disagree": 0}, "on_each_pair's_order": {"agree": 0, "disagree": 0, "too_close_to_tell": 1}, "mean_difference": -5.45, "mean_absolute_difference_as_percent_of_the_mean_size": 5.7, "mean_absolute_difference_in_changes_between_members_as_percent_of_their_mean_size": null}, "LC-ωPBE-D3(BJ) against ωB97M-V": {"on_each_member's_sign": {"agree": 2, "disagree": 0}, "on_each_pair's_order": {"agree": 0, "disagree": 0, "too_close_to_tell": 1}, "mean_difference": 2.05, "mean_absolute_difference_as_percent_of_the_mean_size": 2.1, "mean_absolute_difference_in_changes_between_members_as_percent_of_their_mean_size": null}, "CCSD(T) against ωB97M-V": {"on_each_member's_sign": {"agree": 2, "disagree": 0}, "on_each_pair's_order": {"agree": 0, "disagree": 0, "too_close_to_tell": 1}, "mean_difference": 11.5, "mean_absolute_difference_as_percent_of_the_mean_size": 11.9, "mean_absolute_difference_in_changes_between_members_as_percent_of_their_mean_size": null}, "ωB97M-V in C-PCM against ωB97M-V": {"on_each_member's_sign": {"agree": 2, "disagree": 0}, "on_each_pair's_order": {"agree": 0, "disagree": 0, "too_close_to_tell": 1}, "mean_difference": 5.3, "mean_absolute_difference_as_percent_of_the_mean_size": 5.5, "mean_absolute_difference_in_changes_between_members_as_percent_of_their_mean_size": null}}}, {"quantity": "the path's highest free energy above the separate reactants at 25 °C, in kJ/mol", "methods_and_checks": ["Each cluster is a free molecule, whose name gives the bond that breaks after a dash, or as atoms 1 and 2 of its SMILES, and one step's rate isn't a film's etch rate. The functionals' values are def2-TZVPD single points by PySCF 2.15.1, in SMD water unless another continuum is named, on B3LYP-D4's structures, which a learned potential proposed, and with B3LYP-D4's vibrations. Any CCSD(T) is Psi4 1.11's DLPNO, with MP2's correction to the basis limit and ωB97M-V's solvation. The separate reactants are the cluster alone, and the etchant with its waters, each at 1 mol/L but for water, which is pure. Every method's barrier is along the path whose top is the lowest found by ωB97M-V, though it may start from a minimum beside that path, and every method's highest free energy is on that same path, which needn't be the lowest by the other methods. These calculations missed their check against measurements. ωB97M-V's barriers are 13 kJ/mol (17%) off on average for molecules in water, and order 49 of 53 clearly different pairs rightly, but its differences are about as far off as the measured ones are large. Against films' etch rates it's 27 kJ/mol (30%) off for Si, Ge and their compounds, and 44 (54%) too low for metals' oxides. It orders only 24 of 35 clear pairs of films rightly, and wrongly makes nitride faster than silica in dilute HF, and Ge slower than Si in H₂O₂."], "members": [{"member": "Si(OH)₃–OSiH₃", "ωB97M-V": 96.0, "PBE0-D3(BJ)": 97.9, "r²SCAN-D4": 89.9, "LC-ωPBE-D3(BJ)": 97.9, "CCSD(T)": 107.4, "ωB97M-V in C-PCM": 101.2}, {"member": "Si(CH₃)(OH)₂–OSiH₃", "ωB97M-V": 96.6, "PBE0-D3(BJ)": 99.0, "r²SCAN-D4": 91.7, "LC-ωPBE-D3(BJ)": 98.8, "CCSD(T)": 108.1, "ωB97M-V in C-PCM": 102.0}], "agreement": {"margin": 4.0, "all methods": {"on_each_member's_sign": {"agree": 2, "disagree": 0}, "on_each_pair's_order": {"agree": 0, "disagree": 0, "too_close_to_tell": 1}}, "PBE0-D3(BJ) against ωB97M-V": {"on_each_member's_sign": {"agree": 2, "disagree": 0}, "on_each_pair's_order": {"agree": 0, "disagree": 0, "too_close_to_tell": 1}, "mean_difference": 2.15, "mean_absolute_difference_as_percent_of_the_mean_size": 2.2, "mean_absolute_difference_in_changes_between_members_as_percent_of_their_mean_size": null}, "r²SCAN-D4 against ωB97M-V": {"on_each_member's_sign": {"agree": 2, "disagree": 0}, "on_each_pair's_order": {"agree": 0, "disagree": 0, "too_close_to_tell": 1}, "mean_difference": -5.5, "mean_absolute_difference_as_percent_of_the_mean_size": 5.7, "mean_absolute_difference_in_changes_between_members_as_percent_of_their_mean_size": null}, "LC-ωPBE-D3(BJ) against ωB97M-V": {"on_each_member's_sign": {"agree": 2, "disagree": 0}, "on_each_pair's_order": {"agree": 0, "disagree": 0, "too_close_to_tell": 1}, "mean_difference": 2.05, "mean_absolute_difference_as_percent_of_the_mean_size": 2.1, "mean_absolute_difference_in_changes_between_members_as_percent_of_their_mean_size": null}, "CCSD(T) against ωB97M-V": {"on_each_member's_sign": {"agree": 2, "disagree": 0}, "on_each_pair's_order": {"agree": 0, "disagree": 0, "too_close_to_tell": 1}, "mean_difference": 11.5, "mean_absolute_difference_as_percent_of_the_mean_size": 11.9, "mean_absolute_difference_in_changes_between_members_as_percent_of_their_mean_size": null}, "ωB97M-V in C-PCM against ωB97M-V": {"on_each_member's_sign": {"agree": 2, "disagree": 0}, "on_each_pair's_order": {"agree": 0, "disagree": 0, "too_close_to_tell": 1}, "mean_difference": 5.3, "mean_absolute_difference_as_percent_of_the_mean_size": 5.5, "mean_absolute_difference_in_changes_between_members_as_percent_of_their_mean_size": null}}}, {"quantity": "the free energy of the whole reaction with the neutral reagent, between separate molecules with no explicit water at 25 °C, in kJ/mol", "methods_and_checks": ["Each cluster is a free molecule, whose name gives the bond that breaks after a dash, or as atoms 1 and 2 of its SMILES, and one step's rate isn't a film's etch rate. The functionals' values are def2-TZVPD single points by PySCF 2.15.1, in SMD water unless another continuum is named, on B3LYP-D4's structures, which a learned potential proposed, and with B3LYP-D4's vibrations. Any CCSD(T) is Psi4 1.11's DLPNO, with MP2's correction to the basis limit and ωB97M-V's solvation. The separate reactants are the cluster alone, and the etchant with its waters, each at 1 mol/L but for water, which is pure.", "Against eight measured equilibria, ωB97M-V's net reactions are 28 kJ/mol (109%) too favourable for the four in which HF replaces a borate's OH, and 6 (47%) off on average for the rest.", "Against the NBS tables (Wagman et al., J. Phys. Chem. Ref. Data 11, Suppl. 2, 1982), ωB97M-V in SMD hydrates a lone HF 14 kJ/mol (43%) too weakly, and a water 4 kJ/mol (16%) too strongly, which by itself makes the side with HF too high."], "members": [{"member": "Si(OH)₃–OSiH₃", "ωB97M-V": -29.5, "PBE0-D3(BJ)": -27.8, "r²SCAN-D4": -32.4, "LC-ωPBE-D3(BJ)": -26.5, "CCSD(T)": -28.0, "ωB97M-V in C-PCM": -26.4}, {"member": "Si(CH₃)(OH)₂–OSiH₃", "ωB97M-V": -34.7, "PBE0-D3(BJ)": -32.7, "r²SCAN-D4": -36.9, "LC-ωPBE-D3(BJ)": -32.0, "CCSD(T)": -32.4, "ωB97M-V in C-PCM": -31.3}], "agreement": {"margin": 4.0, "all methods": {"on_each_member's_sign": {"agree": 2, "disagree": 0}, "on_each_pair's_order": {"agree": 1, "disagree": 0}}, "PBE0-D3(BJ) against ωB97M-V": {"on_each_member's_sign": {"agree": 2, "disagree": 0}, "on_each_pair's_order": {"agree": 1, "disagree": 0}, "mean_difference": 1.85, "mean_absolute_difference_as_percent_of_the_mean_size": 5.8, "mean_absolute_difference_in_changes_between_members_as_percent_of_their_mean_size": 5.8}, "r²SCAN-D4 against ωB97M-V": {"on_each_member's_sign": {"agree": 2, "disagree": 0}, "on_each_pair's_order": {"agree": 1, "disagree": 0}, "mean_difference": -2.55, "mean_absolute_difference_as_percent_of_the_mean_size": 7.9, "mean_absolute_difference_in_changes_between_members_as_percent_of_their_mean_size": 13.5}, "LC-ωPBE-D3(BJ) against ωB97M-V": {"on_each_member's_sign": {"agree": 2, "disagree": 0}, "on_each_pair's_order": {"agree": 1, "disagree": 0}, "mean_difference": 2.85, "mean_absolute_difference_as_percent_of_the_mean_size": 8.9, "mean_absolute_difference_in_changes_between_members_as_percent_of_their_mean_size": 5.8}, "CCSD(T) against ωB97M-V": {"on_each_member's_sign": {"agree": 2, "disagree": 0}, "on_each_pair's_order": {"agree": 1, "disagree": 0}, "mean_difference": 1.9, "mean_absolute_difference_as_percent_of_the_mean_size": 5.9, "mean_absolute_difference_in_changes_between_members_as_percent_of_their_mean_size": 15.4}, "ωB97M-V in C-PCM against ωB97M-V": {"on_each_member's_sign": {"agree": 2, "disagree": 0}, "on_each_pair's_order": {"agree": 1, "disagree": 0}, "mean_difference": 3.25, "mean_absolute_difference_as_percent_of_the_mean_size": 10.1, "mean_absolute_difference_in_changes_between_members_as_percent_of_their_mean_size": 5.8}}}]}